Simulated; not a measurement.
{"fragment": "SiF4", "formula": "SiF4", "face": "C54-TiSi₂(111)", "about": "Part of a network of reactions for the thermal atomic layer deposition of TiSi2 on itself. The slab was cut from the crystal at rev-vdW-DF2's lattice (a = 4.805, b = 8.267, c = 8.541 Å), and is 6.9 Å thick, with its lowest 42% of atoms held and Si outermost. In rev-vdW-DF2 it had the lowest surface energy of 26 endings of 9 low-index faces that aren't polar, each in its smallest cell, at chemical potentials midway between those of the film's equilibria with its two neighbouring solids. In rev-vdW-DF2's tests of this slab with Cl, CO and an adatom, a finer k-mesh than the energies' moved an energy of adsorption by up to 0.01 eV (1.1%), a wider cell (where the site was the same) by 0.006 eV (0.5%), and more held layers by 0.04 eV (3.5%), where the percentages are of those energies' mean size. The film is taken to be this form of the crystal, though it may grow in another, or be amorphous.", "method": "Plane-wave PAW DFT. rev-vdW-DF2 made the structures and vibrations, from starts that learned potentials proposed, and r²SCAN+rVV10, optB88-vdW and RPBE are single points on those structures. optB88-vdW is close kin to rev-vdW-DF2, so their agreement shows little, and RPBE has no dispersion, so it binds large fragments too weakly. A star marks what is adsorbed. Each fragment is alone in its cell on a clean face, where a film that grows is crowded and rough. Energies are electronic, with no zero-point energy unless they say so. The slab is Ti24Si48, with its lowest 30 atoms held, in a cell of 1.36 nm² by 25 Å, with a dipole correction. Its k-mesh is 2×2 shifted for structures and 3×3 for energies, which are extrapolated from a Gaussian smearing of 0.2 eV. Each energy had a search for lower electronic states. rev-vdW-DF2's also tested for a magnet, and the other methods have spin only where it found one. Free molecules and solids were relaxed in rev-vdW-DF2 too, in cells and meshes of their own, and each method has one cutoff for them and the slab. Atoms count as bonded within 1.22 times the sum of their covalent radii plus 0.1 Å, and hollows of different stacking aren't told apart. Wavenumbers are with the slab held still, so by the reduced mass the stretch of a bond to one of its atoms is too low, by up to about half where that atom is much the lighter.", "search": "The learned potential PET-MAD relaxed 112 starts, which were made by bringing the free molecule down onto the face, so a form that lies behind a barrier isn't among them. It then tried 96 changes to the lowest. Another learned potential relaxed 144 more starts. DFT relaxed 5 of the proposed structures.", "known_errors": ["Against 9 binding energies of H, O and small molecules on Ru, Rh and Ir, derived from measurements, the mean absolute error was 0.33 eV (29% of the mean size) in rev-vdW-DF2, 0.49 (43%) in r²SCAN+rVV10, 0.33 (29%) in optB88-vdW and 0.29 (25%) in RPBE. In rev-vdW-DF2, all of them were too strong. RPBE's error is mostly that of NH₃ and two alkanes, which it binds too weakly or not at all. In rev-vdW-DF2, 7 differences between them of over 0.2 eV (0.61 on average) were 25% off, and 100% had the right sign. So rev-vdW-DF2 missed our pass mark (0.2 eV and 25%, with differences under 50% off and 85% right in sign). Trends between faces are barely tested. No measured case had a halogen, a precursor or a large ligand, or was on Mo or a compound.", "A random 75 early fragments were searched again, about three times as hard and from another seed. In rev-vdW-DF2 that found a state over 0.1 eV lower (3% of a mean formation energy) in 6 of them, by at most 0.8 eV. The larger ones among them had had about 50 to 65 starts on PET-MAD, where later ones have 112."], "adsorption_energy_eV": {"reaction": "SiF4(g) → SiF4*", "rev-vdW-DF2": -0.19, "r²SCAN+rVV10": -0.23, "optB88-vdW": -0.27, "RPBE": 0.08, "range": "0.35 eV, 182% of their mean size (0.08 eV without RPBE)", "signs": "differ, but only by RPBE's"}, "formation_energy_eV": {"reaction": "4 HF(g) + SiH4(g) → SiF4* + 4 H2(g)", "rev-vdW-DF2": -5.35, "r²SCAN+rVV10": -5.77, "optB88-vdW": -5.62, "RPBE": -4.55, "range": "1.22 eV, 23% of their mean size (0.42 eV without RPBE)", "signs": "agree"}, "desorption": {"about": "Whole, by detailed balance with an ideal gas, assuming that every collision sticks with no barrier, on 15 sites a nm². It may react sooner. The adsorbate's atoms vibrate harmonically on a rigid slab, with imaginary modes and those under 50 cm⁻¹ raised to that, which understates the entropy of what is loosely bound.", "°C": [200, 300, 400], "rev-vdW-DF2_zero_point_change_on_adsorbing_eV": 0.02, "free_energy_of_adsorption_at_10_Pa_eV": {"rev-vdW-DF2": [0.88, 1.09, 1.29], "r²SCAN+rVV10": [0.84, 1.05, 1.26], "optB88-vdW": [0.81, 1.02, 1.22]}, "log10_rate_constant_per_s": {"rev-vdW-DF2": [13.3, 13.4, 13.5], "r²SCAN+rVV10": [12.9, 13.1, 13.2], "optB88-vdW": [12.5, 12.8, 13.0], "range": [0.8, 0.6, 0.5]}, "unbound_at_this_structure_or_too_weakly_bound_for_a_rate_in": ["RPBE"]}, "in_rev-vdW-DF2": {"bonded": "no bond to the slab", "bonds_to_the_slab_Å": "none, and the nearest contact is 3.58 Å", "own_bonds_Å": {"F1–Si2": 1.57, "Si2–F3": 1.57, "Si2–F4": 1.57, "Si2–F5": 1.57}, "bader_charge_e": -0.05, "bader_charges_e": {"F1": -0.85, "Si2": 3.31, "F3": -0.85, "F4": -0.85, "F5": -0.83}, "work_function_eV": {"clean": 4.68, "with_it": 4.67}, "largest_move_of_a_slab_atom_Å": 0.02, "wavenumbers_cm-1": "11 15 22 30 32 33 249 249 360 364 365 753 975 976 982", "structure_Å": "F1 0.00 0.00 2.88; Si2 -0.08 -1.49 3.38; F3 -1.31 -2.21 2.72; F4 1.25 -2.25 3.01; F5 -0.26 -1.50 4.95"}, "run_times": ["a search for a fragment's poses with the learned potential PET-MAD (77 atoms): 365 s on 16 vCPUs (AMD EPYC).", "relaxations with a learned potential, and not DFT (77 atoms): 9 s on one shared H100.", "rev-vdW-DF2 relaxation of a slab, 6 runs (72 to 77 atoms): 25 to 234 s each on 16 vCPUs (AMD EPYC).", "rev-vdW-DF2 single point on a slab, with a search for lower electronic states, 3 runs (72 to 77 atoms): 14 to 359 s each on 16 vCPUs (AMD EPYC).", "r²SCAN+rVV10 single point on a slab, with a search for lower electronic states, 2 runs (72 to 77 atoms): 85 to 138 s each on 16 vCPUs (AMD EPYC).", "optB88-vdW single point on a slab, with a search for lower electronic states, 2 runs (72 to 77 atoms): 27 to 42 s each on 16 vCPUs (AMD EPYC).", "RPBE single point on a slab, with a search for lower electronic states, 2 runs (72 to 77 atoms): 19 to 36 s each on 16 vCPUs (AMD EPYC).", "rev-vdW-DF2 force constants of an adsorbate by finite differences in the DFT code (77 atoms): 425 s on 16 vCPUs (AMD EPYC)."]}